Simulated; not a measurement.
{"formula": "Mg2Pd5Bi", "space_group": "I4/mmm", "property": "optical response and colour of a metal", "method": {"name": "r²SCAN", "program": "dft", "known_error": "In our tests on 21 metals, its reflectance near 633 nm missed the measured one by 4 percentage points in the median, but by 19 to 28 in copper, TiN and AuAl₂, and in an earlier test by 38 in VN."}, "notes": ["The spectrum is that of independent particles, without local fields or spin–orbit coupling. The free electrons' damping isn't calculated, but taken as 0.1 eV. The transitions between bands are smeared by 0.1 eV, and their lifetimes, which would smooth peaks and dips, are left out.", "A reflectance is a flat surface's at normal incidence, and the colour is that of its mirror reflection in daylight. They and ε are means over polarisations. The film is free-standing and has that mean ε, and the sunlight is AM1.5G. The sphere is far smaller than the wavelength, and a value for a range is a mean over photon energy.", "The lowest plasmon is taken as the first energy at which ε₁ rises through zero with an ε₂ under 2, or under 5 if that zero is sharp."], "values": {"unscreened_plasma_energy_of_free_electrons_eV": 4.67, "least_unscreened_plasma_energy_over_polarisations_eV": 4.58, "polarisation_of_plasmon_and_onset": "none, as they are those of the mean ε", "lowest_plasmon_eV": null, "interband_onset_eV": null, "reflectance_percent": {"450 nm": 57, "550 nm": 61, "633 nm": 63, "650 nm": 63}, "permittivity_at_633_nm": {"ε1": -8.3, "ε2": 21}, "interband_ε2": {"0.5 eV": 65, "0.75 eV": 53, "1 eV": 47, "1.25 eV": 26, "1.5 eV": 23, "2 eV": 19, "3 eV": 9.6, "5 eV": 5.9}, "plasmonic_quality_−ε1/ε2_at_633_nm": 0.4, "colour_CIELAB": {"L*": 82, "a*": -1, "b*": 4, "C*": 4}, "sunlight_absorbed_by_an_opaque_piece_percent": 36, "daylight_through_a_10_nm_film_percent": 24, "width_of_hyperbolic_range_eV": 0.0, "absorption_of_a_small_sphere_in_water_um2_per_um3": {"400 to 700 nm": 19, "700 to 1350 nm": 4.9}, "mean_interband_ε2_from_800_to_2500_nm": 41}, "structure": {"cell": {"a": 4.157, "c": 15.221}, "sites": [["Mg", "4e", 0, 0, 0.2474], ["Pd", "2a", 0, 0, 0], ["Pd", "8g", 0, 0.5, 0.1349], ["Bi", "2b", 0, 0, 0.5]], "relaxed_in": "r²SCAN", "starting_structure": "a calculated one from the Alexandria database"}, "ground_state": {"method": "r²SCAN", "program": "dft", "energy_above_hull_meV_per_atom": 56, "magnetic_order": "none"}, "notes_on_the_results": {"notes": ["The free electrons' plasma energy is 4.67 eV (4.6 across c and 4.8 along c). The mean ε₁ first rises through zero at 8.58 eV, but with an ε₂ of 2.6 that is too damped to count as a plasmon. With such a loss a zero counts only if its width is under a fifth of its energy, and this one's width is more than that energy. The mean ε has no plasmon up to 24 eV.", "The mean ε₂ of the transitions between bands is already over 1 at 0.3 eV, the lowest energy that is looked at, so no onset is given.", "At 633 nm, depending on the polarisation, it reflects 66% across c and 56% along c, a contrast of 9 points by the unrounded values.", "The absorption of a small sphere of it in water has no strong, clear peak between 0.5 and 5 eV, but rises to 85 μm² per μm³ by 5 eV. The sphere's plasmon needs ε₁ near −3.5 and a small ε₂.", "From 7.40 eV to 7.80 eV, ε₁ is negative for one polarisation and positive for another, and that is the widest of several such stretches. But to count as hyperbolic it has to be larger in size than ε₂ in both, and no such range is 0.05 eV wide. Within that stretch it comes nearest at 7.68 eV, where ε is 0.09 + 3.2i across c and −0.44 + 2.9i along c.", "The remaining notes are on the crystal's structure and ground state.", "The crystal lies 56 meV per atom above another structure of this formula, one built by analogy with a form of Mg₂Pd₅Sb, in space group Pbam."]}, "run_times": {"this_property": ["r²SCAN single point with independent-particle optics (8 atoms, 512 k-points, 129 bands, k·p interpolation between the k-points): 75 s on 4 vCPUs (Intel Xeon)."]}}